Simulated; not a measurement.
{"formula": "SrMoO3", "space_group": "C2/m", "property": "electric field gradients and quadrupole couplings", "method": {"name": "r²SCAN+U (U = 2.7 eV on Mo)", "program": "dft", "known_error": "In our tests on 74 crystals, none a known magnet or with a U, 83 quadrupole couplings lay typically 10% from the measured ones, but small ones can be far off, and in four salts with nearly degenerate d orbitals Fe's Mössbauer splittings were mostly 1.6 to 3 times too large."}, "notes": ["The gradients are for atoms at rest. Vzz is the tensor's principal value of largest size. A coupling is the size of eQVzz/h, for the isotope's tabulated quadrupole moment Q (Stone, IAEA, INDC(NDS)-0833, 2021). A site's number counts its element's sites in the structure's order.", "The gradients are those of the magnetic state, whose order, uneven filling of the orbitals or slight distortion can give a site a gradient or an asymmetry that the structure's symmetry forbids. Where it makes a site's atoms differ, the largest is given. An NQR line leaves out the hyperfine field of that order, which would split it.", "The remaining notes are on the crystal's structure and ground state.", "The gap in r²SCAN+U may be too narrow, but a U on Mo or W can also open a gap in a crystal that is really a metal.", "r²SCAN+U can choose the wrong magnetic order, or give one to a crystal that really has none.", "With a U, an order of the d orbitals can distort a crystal far more than it really does."], "caution": "The crystal's structure or ground state is in some doubt; see the notes after the results.", "structure": {"cell": {"a": 7.875, "b": 8.085, "c": 5.596, "beta": 133.93}, "sites": [["Sr", "4i", 0.2489, 0, 0.4987], ["Mo", "4e", 0.25, 0.25, 0], ["O", "4g", 0, 0.2219, 0], ["O", "4h", 0, 0.2145, 0.5], ["O", "4i", 0.3063, 0, 0.0577]], "relaxed_in": "r²SCAN+U (U = 2.7 eV on Mo)", "starting_structure": "a calculated one from the Materials Project"}, "values": {"sites": {"Sr": {"Vzz_1e21_V_per_m2": -3.97, "asymmetry": 0.66, "isotope": "87Sr", "quadrupole_coupling_size_MHz": 29.3, "highest_NQR_line_MHz": 4.7}, "Mo": {"Vzz_1e21_V_per_m2": -10.8, "asymmetry": 0.48, "isotope": "95Mo", "quadrupole_coupling_size_MHz": 5.75, "highest_NQR_line_MHz": 1.66}, "O1": {"Vzz_1e21_V_per_m2": 2.28, "asymmetry": 0.04, "Vzz_axis": "along a (towards a neighbouring Mo)", "isotope": "17O", "quadrupole_coupling_size_MHz": 1.41, "highest_NQR_line_MHz": 0.423}, "O2": {"Vzz_1e21_V_per_m2": 4.65, "asymmetry": 0.69, "Vzz_axis": "towards a neighbouring Mo", "isotope": "17O", "quadrupole_coupling_size_MHz": 2.88, "highest_NQR_line_MHz": 0.801}, "O3": {"Vzz_1e21_V_per_m2": 5.13, "asymmetry": 0.5, "Vzz_axis": "along b (towards a neighbouring Mo)", "isotope": "17O", "quadrupole_coupling_size_MHz": 3.18, "highest_NQR_line_MHz": 0.912}}}, "ground_state": {"method": "r²SCAN+U", "program": "dft", "energy_above_hull_meV_per_atom": 9, "magnetic_order": "antiferromagnetic"}, "notes_on_the_results": {"notes": ["By Löwdin's projections, O1's p orbital along the axis of Vzz holds 1.60 electrons, and the two across it 1.68 each on average; O2's p orbital along the axis of Vzz holds 1.58 electrons, and the two across it 1.71 each on average; O3's p orbital along the axis of Vzz holds 1.58 electrons, and the two across it 1.71 each on average. These counts move charge from anions to cations, so they compare only between sites with like neighbours, and to about 0.03 electron. So small an imbalance says little about the gradient.", "The remaining notes are on the crystal's structure and ground state.", "The crystal's relaxation began in space group Imma with 10 atoms in the primitive cell, and didn't keep that symmetry.", "The crystal lies 9 meV per atom above another structure of this formula, one from the Materials Project in space group P-1.", "Against the structure on which the magnetic orders were first compared, the lowest one's relaxation strains the crystal by up to 1.3% and shifts atoms by up to 0.08 Å.", "The electrons with a U may settle in several states, and this is the lowest that a search found in this cell."]}, "run_times": {"this_property": ["r²SCAN+U single point with electric field gradients (20 atoms, 150 k-points, spin-polarised): 24 s on 16 vCPUs (AMD EPYC).", "r²SCAN+U single point (20 atoms, 150 k-points, spin-polarised): 31 s on 16 vCPUs (AMD EPYC).", "Together these used 15 vCPU-minutes."]}}